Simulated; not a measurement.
{"formula": "Sc5Al", "space_group": "P4/mmm", "property": "optical response and colour of a metal", "method": {"name": "r²SCAN", "program": "dft", "known_error": "In our tests on 21 metals, its reflectance near 633 nm missed the measured one by 4 percentage points in the median, but by 19 to 28 in copper, TiN and AuAl₂, and in an earlier test by 38 in VN."}, "notes": ["The spectrum is that of independent particles, without local fields or spin–orbit coupling. The free electrons' damping isn't calculated, but taken as 0.1 eV. The transitions between bands are smeared by 0.1 eV, and their lifetimes, which would smooth peaks and dips, are left out.", "A reflectance is a flat surface's at normal incidence, and the colour is that of its mirror reflection in daylight. They and ε are means over polarisations. The film is free-standing and has that mean ε, and the sunlight is AM1.5G. The sphere is far smaller than the wavelength, and a value for a range is a mean over photon energy.", "These are the figures of the magnetic order that is given, and can change much with that order. The plasma energy and colour can be far off if the moments are false. Its magnetic order, with its orbitals, has less symmetry than the structure, and so adds to any difference between polarisations. Domains, or warmth, would average that part out.", "The lowest plasmon is taken as the first energy at which ε₁ rises through zero with an ε₂ under 2, or under 5 if that zero is sharp. The strongest peak of energy loss can lie far higher. Over 8 eV ε₁ often grazes zero, so the plasmon can be many eV wide, and another zero could have counted. Its energy hasn't been tested against measurement.", "The remaining notes are on the crystal's structure and ground state.", "r²SCAN can give a metal moments that are too large, or that the real one lacks, and can choose the wrong order."], "caution": "The crystal's structure or ground state is in some doubt; see the notes after the results.", "values": {"unscreened_plasma_energy_of_free_electrons_eV": 2.28, "least_unscreened_plasma_energy_over_polarisations_eV": 1.12, "polarisation_of_plasmon_and_onset": "across c", "lowest_plasmon_eV": 13.33, "interband_onset_eV": null, "reflectance_percent": {"450 nm": 49, "550 nm": 48, "633 nm": 51, "650 nm": 52}, "permittivity_at_633_nm": {"ε1": -1.4, "ε2": 15}, "interband_ε2": {"0.5 eV": 66, "0.75 eV": 49, "1 eV": 31, "1.25 eV": 25, "1.5 eV": 19, "2 eV": 14, "3 eV": 11, "5 eV": 3.7}, "plasmonic_quality_−ε1/ε2_at_633_nm": 0.09, "colour_CIELAB": {"L*": 75, "a*": 2, "b*": 0, "C*": 2}, "sunlight_absorbed_by_an_opaque_piece_percent": 45, "daylight_through_a_10_nm_film_percent": 32, "width_of_hyperbolic_range_eV": 0.0, "absorption_of_a_small_sphere_in_water_um2_per_um3": {"400 to 700 nm": 19, "700 to 1350 nm": 6.5}, "mean_interband_ε2_from_800_to_2500_nm": 35}, "structure": {"cell": {"a": 3.35, "c": 12.454}, "sites": [["Sc", "1a", 0, 0, 0], ["Sc", "2g", 0, 0, 0.3577], ["Sc", "2h", 0.5, 0.5, 0.1811], ["Al", "1d", 0.5, 0.5, 0.5]], "relaxed_in": "r²SCAN", "starting_structure": "a calculated one from the Alexandria database"}, "ground_state": {"method": "r²SCAN", "program": "dft", "energy_above_hull_meV_per_atom": 64, "magnetic_order": "ferrimagnetic", "kind_of_order_is_decided_in_this_method": false}, "notes_on_the_results": {"notes": ["The free electrons' plasma energy is 2.28 eV (2.7 across c and 1.1 along c). The plasmon is given for light polarised across c, where the crystal conducts best. That polarisation's ε₁ first rises through zero at 0.29 eV, but with an ε₂ of 82 that is too damped to count as a plasmon. The lowest zero that is sharp, or has little loss, is the plasmon at 13.33 eV.", "Up to 8 eV, the mean ε₂ of the transitions between bands has a local peak of 7.0 at 6.1 eV. For light polarised across c, the ε₂ of the transitions between bands is already over 1 at 0.3 eV, the lowest energy that is looked at, so no onset is given. A clear window, in which it stays under 1 just above the plasmon, is looked for only where the plasmon lies under 5 eV.", "Between 0.5 and 5 eV, a small sphere of it in water absorbs with its most prominent peak at 4.89 eV, where its cross-section for each volume is 121 μm² per μm³ and ε is −2.9 + 3.6i for the polarisation that absorbs most. The sphere's plasmon needs ε₁ near −3.5 and a small ε₂.", "From 1.52 eV to 1.90 eV, ε₁ is negative for one polarisation and positive for another, and that is the widest of several such stretches. But to count as hyperbolic it has to be larger in size than ε₂ in both, and no such range is 0.05 eV wide. Within that stretch it comes nearest at 1.64 eV, where ε is −2.0 + 17i across c and 1.5 + 18i along c.", "The remaining notes are on the crystal's structure and ground state.", "The magnetic order is undecided, since the lowest states are too close to rank with confidence.", "In its magnetic order, a distortion shifts atoms by up to 0.07 Å, which is averaged out in the structure that is given."]}, "run_times": {"this_property": ["r²SCAN single point with independent-particle optics (6 atoms, 676 k-points, 338-point k-mesh for the optics, 97 bands, k·p interpolation between the k-points, spin-polarised): 3.6 min on 4 vCPUs (Intel Xeon)."]}}